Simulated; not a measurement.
{"formula": "ZrCo4Cu", "space_group": "F-43m", "property": "magnetic moments under pressure", "method": {"name": "r²SCAN, from cells of slightly less and more volume with the shape and atoms relaxed, at 0 K", "program": "dft", "known_error": "In our tests of r²SCAN on three strongly magnetic metals, the net moment's fall with pressure was within 12% of the measured one in two of them, but three times too small in YFe₂, and in 29 crystals whose d ln m/d ln V was 1 or more, another meta-GGA found no magnetic order in half, and typically differed by a factor of two in the rest."}, "notes": ["The remaining notes are on the crystal's structure and ground state.", "r²SCAN puts the magnetic metals Cr, Fe and Co too low in energy beside many of their compounds, so one that has been made can seem unstable, most of all where that element is among its competing phases.", "r²SCAN can give a metal moments that are too large, or that the real one lacks, and can choose the wrong order."], "structure": {"cell": {"a": 6.735}, "sites": [["Zr", "4a", 0, 0, 0], ["Co", "16e", 0.625, 0.625, 0.625], ["Cu", "4c", 0.25, 0.25, 0.25]], "relaxed_in": "r²SCAN", "starting_structure": "a calculated one from the Alexandria database"}, "values": {"log_moment_slope_with_log_volume": 1.09, "hydrostatic_bulk_modulus_GPa": 173}, "ground_state": {"method": "r²SCAN", "program": "dft", "energy_above_hull_meV_per_atom": 57, "magnetic_order": "ferromagnetic"}, "notes_on_the_results": {"notes": ["With 2% less and more volume (steps of 0.02 in ln V), and the shape and atoms relaxed, in the same magnetic order, the pressure changes by +3.62 and −3.29 GPa, which is a bulk modulus of 173 GPa.", "The integral of the spin density's size, which is 1.36 μB per atom, changes by −2.18% when squeezed and by +2.17% when stretched, so d ln m/d ln V is 1.09. The net moment changes by −0.108 and +0.119 μB per formula unit."]}, "run_times": {"this_property": ["r²SCAN relaxation in a fixed cell, 3 runs (6 atoms, 11×11×11 k-mesh, spin-polarised): from 8 s (1 step) to 13 s (3 steps) on 16 vCPUs, summing to 31 s."]}}